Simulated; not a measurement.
{"formula": "CaAl2Si2O7(OH)2·H2O", "space_group": "Cmcm", "property": "the elastic constants, and the bulk, shear and Young's moduli", "method": {"name": "small strains, starting from the crystal as relaxed in optB88-vdW", "program": "VASP 6.6.1", "run_in": "optB88-vdW", "as_run": ["VASP strained the relaxed crystal, in optB88-vdW."], "in_general": "The cell is strained slightly along each independent direction, its atoms are relaxed, and the elastic constants are read from the stresses, in the ground state's own method and magnetic order. The moduli are Hill's means for a dense polycrystal at 0 K. They say how a perfect crystal gives at first, and nothing of when it yields or breaks. Our DFT code, VASP or ABINIT gives the forces and stresses, and our own scripts fit the constants to them. Outside our DFT code they also relax the atoms, and they correct VASP's stress for its cutoff."}, "notes": ["VASP strained the relaxed crystal, in optB88-vdW."], "caution": "Some of these results are doubtful; see the notes after them.", "values": {"bulk_modulus_in_GPa": null, "shear_modulus_in_GPa": null, "Young's_modulus_in_GPa": null}, "structure": {"cell": {"a": 5.854, "b": 8.863, "c": 13.207}, "sites": [["Ca", "4c", 0, 0.1642, 0.25], ["Al", "8d", 0.25, 0.25, 0], ["H", "8f", 0, 0.0338, 0.5649], ["H", "8f", 0, 0.165, 0.6878], ["Si", "8f", 0, 0.4828, 0.633], ["O", "4c", 0, 0.447, 0.25], ["O", "4c", 0, 0.8959, 0.25], ["O", "8f", 0, 0.1423, 0.5524], ["O", "8f", 0, 0.3602, 0.0644], ["O", "16h", 0.2303, 0.3819, 0.6161]], "relaxed_in": "optB88-vdW", "starting_structure": "a measured one from the Crystallography Open Database"}, "notes_on_the_results": {"notes": ["Stiffness: a strain of about 1% moves atoms by up to 0.26 Å, too far for the stresses to be taken as linear in it, so there are no reliable elastic constants. The crystal is very soft along that motion, or unstable. Atoms of the site O2 move furthest, one of them roughly along a, under the strain ε₃ = −1%, ε₆ = +1.5% (x along a and y in the plane of a and b).", "A linear fit to the stresses all the same gives, in GPa, C₁₁ = 229, C₁₂ = 59.8, C₁₃ = 63.2, C₂₂ = 224, C₂₃ = 75.8, C₃₃ = 280, C₄₄ = 58.7, C₅₅ = 60.9, C₆₆ = −36.1 (atoms relaxed under strains of about 1%, x along a and y in the plane of a and b). By those the crystal would be mechanically unstable. These numbers may be far off, and don't count as results."]}, "run_times": {"this_calculation": ["The learned potential PET-OMat, finite-difference Hessian to precondition DFT's relaxation, 6 runs (38 atoms): 14 to 28 s each on 4 vCPUs, summing to 2.3 min.", "VASP, optB88-vdW relaxation in a fixed cell for the elastic constants, 6 runs (38 atoms, 64 k-points): from 7.3 min (4 steps) to 53 min (18 steps) on 32 vCPUs (AMD EPYC), summing to 1.9 h.", "Together these used 62 vCPU-hours."]}}